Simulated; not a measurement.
{"formula": "In3NpCl7", "space_group": "Cm", "property": "refractive index and optical absorption", "method": {"name": "r²SCAN+rVV10 by independent particles, moved to HSE06's gap, without excitons, local fields, phonons or spin–orbit coupling", "program": "dft", "known_error": "We have no test on magnets, and in our tests on 54 other crystals with direct gaps over 1.2 eV, it missed the refractive index measured below the gap by 3% on average."}, "notes": ["Spin–orbit coupling, which is left out, splits a partly filled f shell, and may change the gap and this spectrum markedly.", "The onsets share the error of HSE06's gap. We have no test on such magnets, and in our tests on four magnetic dioxides of actinides HSE06 missed the measured gap by 0.3 eV on average.", "Coordinates of k are in the reciprocal axes of the conventional cell.", "The remaining notes are on the crystal's structure and ground state.", "A partly filled 5f shell has several states in r²SCAN, and a calculation can end in one that is up to 0.1 eV per atom above the lowest, with another gap and another ranking of the magnetic orders.", "The ground state's moments on neptunium are the spins alone, without the orbital moments that spin–orbit coupling brings. The real moments on neptunium, and their order, may be quite different, or they may vanish.", "r²SCAN puts the filled 5f levels of neptunium too high and the empty ones too low, so the real gap may be much wider than r²SCAN's, as it was by 1.5 to 2 eV in our tests of three dioxides.", "r²SCAN+rVV10 can choose the wrong magnetic order, or give one to a crystal that really has none."], "caution": "Some of these results are doubtful; see the notes after them.", "values": {"refractive_index_at_long_wavelengths": 2.16, "electronic_permittivity": 4.65, "refractive_index_at_589_nm": 2.39, "refractive_index_at_589_nm_by_polarisation": {"at 8° from a": 2.32, "along b": 2.34, "nearly perpendicular to the ab plane": 2.52}, "birefringence_at_long_wavelengths": 0.124, "birefringence_at_589_nm": 0.206, "abbe_number": null, "onset_of_direct_absorption_at_1_per_μm_eV": 1.64, "onset_above_band_gap_eV": 0.08, "onset_of_direct_absorption_at_10_per_μm_eV": 2.16, "direct_absorption_at_589_nm_per_μm": 6.0, "efficiency_of_an_ideal_solar_cell_0.5_μm_thick_by_direct_absorption_percent": 27.3}, "structure": {"cell": {"a": 9.71, "b": 9.535, "c": 7.531, "beta": 112.78}, "sites": [["In", "2a", 0, 0, 0], ["In", "4b", -0.0187, 0.2349, 0.5733], ["Np", "2a", 0.5471, 0, 0.1091], ["Cl", "2a", 0.3894, 0, 0.3289], ["Cl", "2a", 0.636, 0, 0.813], ["Cl", "2a", 0.8666, 0, 0.2633], ["Cl", "4b", 0.1452, 0.2619, 0.3138], ["Cl", "4b", 0.3489, 0.1824, 0.8944]], "relaxed_in": "r²SCAN+rVV10", "starting_structure": "a calculated one from the Alexandria database"}, "ground_state": {"method": "r²SCAN+rVV10", "program": "dft", "energy_above_hull_meV_per_atom": 102, "magnetic_order": "ferromagnetic", "kind_of_order_is_decided_in_this_method": false}, "notes_on_the_results": {"notes": ["Every transition is moved up by 0.89 eV, which makes the least direct gap 1.61 eV, as in HSE06. The band gap in HSE06 is 1.56 eV, and without phonons nothing is absorbed between the two.", "The transition across r²SCAN+rVV10's least direct gap, at the zone-boundary point k = (0.5, 0.5, 0), is weak: its Kane energy 2|p|²/m is 0.04 eV, as a mean over polarisations. That is summed over the 2 transitions within about 0.03 eV of the lowest. The first transition at that point whose mean Kane energy is 1 eV or more lies 2.72 eV higher.", "Some polarisation reaches 1 per μm at 1.62 eV, and at 1.75 eV all of them do, a spread of 0.13 eV. The first polarisation lies along c and the last nearly perpendicular to the bc plane, 88° apart.", "Up to 9 eV, the mean ε₂, smoothed by 0.1 eV, has peaks of 1.6 at 2.2 eV, 0.89 at 3.3 eV and 5.3 at 5.8 eV.", "Light of 589 nm lies above the direct gap, so the index there is the real part of a complex one, which we haven't tested and which can change fast with the wavelength. The mean index doesn't rise from 656 nm to 486, where it is 2.37 and 2.22, so it has no Abbe number.", "Sunlight (AM1.5G) offers 26.8 mA/cm² above the band gap of 1.56 eV, of which a film 500 nm thick on a mirror, with no reflection at its front, absorbs 23.5 by direct transitions. With only the radiative loss of a perfect absorber with that gap, a film's efficiency would be 27.3%. That is as uncertain as the absorption near the edge.", "The shift exceeds the gap that it corrects, so the strength of the absorption near the edge is uncertain. Where that absorption is strong, the index is uncertain too, even at long wavelengths. In a magnet one shift for all transitions is crude, and those within an ion's own shell, which colour many such crystals, are missing. With Np, spin–orbit coupling could lower the edge by anything from almost nothing to about 1.2 eV, and no value from this spectrum is corrected for that. If p, d or f levels of Np form a band edge, spin–orbit coupling mixes them, which can brighten a weak or forbidden transition, though not one that parity forbids, and can shrink the spread between polarisations. r²SCAN+rVV10 misplaces the f levels of Np, so the transitions from or to them are unreliable.", "The remaining notes are on the crystal's structure and ground state.", "The crystal's relaxation moved far from the starting structure.", "The magnetic order is undecided, since the lowest states are too close to rank with confidence.", "The gap depends on the order: in r²SCAN+rVV10 and on the same k-points, another state, with opposed spins and no net moment, has a gap that is 0.13 eV wider."]}, "run_times": {"this_property": ["HSE06 single point with band energies, 2 runs (11 atoms, 3×3×3 k-mesh, bands at 7 k-points, spin-polarised): 4.3 to 7.2 min each on 16 vCPUs (Intel Xeon).", "PBEsol+U single point, 2 runs (11 atoms, 9 k-points, spin-polarised): 9 to 41 s each on 4 vCPUs (Intel Xeon).", "PBEsol+U search for the lowest filling of the orbitals (11 atoms, 9 k-points, spin-polarised, light settings): 3.0 min on 4 vCPUs (Intel Xeon).", "r²SCAN+rVV10 single point with independent-particle optics, 2 runs (11 atoms, 192 k-points, spin-polarised): 2.9 min (1 k-point for the optics, 30 empty bands) and 17 min (69 empty bands, k·p interpolation between the k-points) on 16 vCPUs (Intel Xeon).", "Together these used 8.5 vCPU-hours."]}}